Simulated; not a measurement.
{"formula": "Y4Ta2Al3C3", "space_group": "C2/c", "property": "relaxed structure and formation energy", "method": {"name": "r²SCAN", "program": "dft", "known_error": "On alloys and other crystals with few anions or none in our tests, it missed measured formation enthalpies by 0.05 eV per atom and volumes by 1.5% on average. Its competing phases and elements may have used any of our builds. Put on one zero, their energies agreed within 0.13 meV per atom in nine of ten, but about one magnetic run in fifty ended in another state."}, "notes": ["A learned potential took the relaxation's first steps, and DFT finished it. No distortion of lower symmetry was looked for, except any that an order of spins or orbitals brings, so the crystal may be unstable against one.", "The values with spin–orbit coupling rest on a further run, with no atom moved. All the others leave it out.", "The hull is built from a list of measured and predicted phases of these elements, in the same method. Most of those were relaxed by a learned potential and then loosely by DFT, which in a few left the potential's cell as it was.", "In our tests the cohesive energies of 22 transition metals missed by 0.4 eV per atom on average, and a compound carries its elements' errors in proportion.", "The states at the Fermi level are averaged over about 0.1 eV.", "A label such as Y1 counts that element's sites, in the structure's order.", "The formation energy is relative to hcp Y (ferromagnetic in r²SCAN, unlike the real metal; the moments lower that metal by about 40 meV per Y atom), bcc Ta, fcc Al and graphite.", "Our list of phases has no other structure of this formula, so none was compared."], "values": {"formation_energy_eV_per_atom": -0.537, "energy_above_hull_meV_per_atom": 70, "cohesive_energy_eV_per_atom": 6.04, "band_gap_eV": 0.0, "states_at_fermi_level_per_eV_per_atom": 0.33, "unenhanced_sommerfeld_coefficient_mJ_per_K2_per_mol_of_atoms": 0.78, "density_g_per_cm3": 6.23, "volume_Å3_per_atom": 18.53, "magnetic_order": "none", "formation_energy_with_spin_orbit_eV_per_atom": -0.536, "band_gap_with_spin_orbit_eV": 0.0, "states_at_fermi_level_with_spin_orbit_per_eV_per_atom": 0.33, "dimensions_of_bonding": 3, "is_polar": false, "nearest_neighbours_Å": {"Ta–C": 2.13, "Y–C": 2.49, "Al–Al": 2.61}, "neighbours": {"Y1 and Y2": "3 C at 2.49 to 2.57 Å, 3 Al at 3.09 to 3.17 Å, 4 Ta at 3.21 to 3.60 Å and 5 Y at 3.39 to 3.58 Å", "Ta": "3 C (2 at 2.13 and 1 at 2.19 Å), 3 Al (1 at 2.93, 1 at 2.94 and 1 at 2.97 Å), 1 Ta at 2.99 Å and 8 Y at 3.21 to 3.60 Å", "Al1 and Al2": "2 Al at 2.61 Å (60° apart), 2 Ta at 2.93 to 2.97 Å and 4 Y at 3.09 to 3.17 Å", "C1": "2 Ta at 2.19 Å (180° apart) and 4 Y (2 at 2.49 and 2 at 2.50 Å) [CTa₂Y₄ octahedron, angles 86 to 94°]", "C2": "2 Ta at 2.13 Å (89° apart) and 4 Y (2 at 2.50, 1 at 2.56 and 1 at 2.57 Å) [CTa₂Y₄ octahedron, angles 84 to 102°]"}, "lowest_mixture_of_other_formulas": [{"formula": "Y3AlC", "space_group": "Pm-3m", "share_of_atoms": 0.312, "formation_energy_eV_per_atom": -0.534, "structure_is_from": "the Materials Project"}, {"formula": "YTa2C3", "space_group": "P-3m1", "share_of_atoms": 0.25, "formation_energy_eV_per_atom": -0.668, "structure_is_from": "our own calculations"}, {"formula": "Y2Ta4Al3C3", "space_group": "C2/c", "share_of_atoms": 0.25, "formation_energy_eV_per_atom": -0.655, "structure_is_from": "OQMD"}, {"formula": "YAl2", "space_group": "Fd-3m", "share_of_atoms": 0.188, "formation_energy_eV_per_atom": -0.581, "structure_is_from": "the Materials Project"}], "energy_above_that_mixture_meV_per_atom": 70}, "structure": {"cell": {"a": 10.349, "b": 6.007, "c": 14.76, "beta": 104.24}, "sites": [["Y", "8f", 0.1181, 0.0734, 0.1009], ["Y", "8f", 0.2096, 0.0901, 0.3992], ["Ta", "8f", 0.064, 0.4108, 0.9269], ["Al", "4e", 0, 0.8346, 0.25], ["Al", "8f", 0.1254, 0.4589, 0.2478], ["C", "4c", 0.25, 0.25, 0], ["C", "8f", 0.0731, 0.2805, 0.4999]], "relaxed_in": "r²SCAN", "before_relaxation": {"source": "a calculated one from the Open Quantum Materials Database", "space_group": "C2/c", "cell": {"a": 10.346, "b": 6.006, "c": 14.819, "beta": 104.18}, "sites": [["Y", "8f", 0.1182, 0.073, 0.1006], ["Y", "8f", 0.2096, 0.0897, 0.3995], ["Ta", "8f", 0.0639, 0.4112, 0.9271], ["Al", "4e", 0, 0.8357, 0.25], ["Al", "8f", 0.1268, 0.4559, 0.2474], ["C", "4c", 0.25, 0.25, 0], ["C", "8f", 0.0737, 0.2788, 0.5]]}}, "notes_on_the_results": {"notes": ["Through its 3 C, each Y shares edges with 2 Y and 1 Ta, and corners with 5 Y (Y–C–Y 84 to 180°) and 4 Ta. Through its 3 C, Ta shares edges with 2 Y and 1 Ta, and corners with 8 Y and 1 Ta (Ta–C–Ta 180°). That count leaves out Al.", "No lower state came from starting with parallel spins."]}, "run_times": {"relaxation_and_ground_state": ["The learned potential PET-MAD, first guess at the structure, which DFT may not use (24 atoms): 10 s on 4 vCPUs (Intel Xeon).", "r²SCAN single point, 5 runs (24 atoms): from 6 s (72 k-points, light settings) to 32 s (72 k-points, spin-polarised, light settings) on 16 vCPUs, summing to 71 s.", "r²SCAN relaxation (24 atoms, 100 k-points, 6 steps): 16 s on 16 vCPUs (AMD EPYC).", "r²SCAN single point with band energies (24 atoms, 120 k-points, bands at 164 k-points): 35 s on 16 vCPUs (AMD EPYC).", "r²SCAN single point with density of states (24 atoms, 42 k-points, 336-point k-mesh for the density of states): 12 s on 16 vCPUs (AMD EPYC).", "r²SCAN+SOC single point with density of states (24 atoms, 42 k-points, 336-point k-mesh for the density of states): 40 s on 16 vCPUs (AMD EPYC).", "Together these used 47 vCPU-minutes."]}}